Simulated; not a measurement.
{"formula": "Sr2ErRuO6", "space_group": "P2_1/c", "property": "dielectric response", "method": {"name": "r²SCAN finite displacements for the vibrations and the Born charges, by forces and Berry phases, and HSE06 perturbation theory for the electronic permittivity, at 0 K, in its magnetic order", "program": "our DFT code", "known_error": "In our tests of this method on magnetic insulators in which HSE06 gave a value, most of them with a U, the electronic permittivity was typically 5% from the measured one (12 crystals, whose mean errors reached 10%), and the static one typically 7% (15, many measured at room temperature, whose mean errors reached 21%), but no tested crystal had 4f in the core or had a moment on a 4d or 5d metal."}, "notes": ["Perturbation theory here doesn't take r²SCAN with spin, so the electronic permittivity is HSE06's, on the same structure.", "The indices and the reflectance, at normal incidence, hold well below the gap and above the vibrations, and the polarisability is by Clausius and Mossotti's relation. A single permittivity is a mean over directions, and the single index and the reflectance follow from the mean electronic permittivity. The principal indices are listed lowest first, and the birefringence is their spread.", "Tensors have x along a and y in the plane of a and b, and a Born tensor is that of the atom at its site's listed position, with a row for each direction of the field. An element's sites are numbered in the structure's order.", "The listed frequencies are harmonic, at Γ and transverse, with each degenerate set given once. Stability away from Γ wasn't calculated.", "The remaining notes are on the crystal's structure and ground state.", "Er is calculated as trivalent, with its 4f electrons held in the core, so their moment and levels are left out. Its PAW file is pslibrary's, regenerated with an added f projector that was set by agreement with VASP.", "r²SCAN can choose the wrong magnetic order, or give one to a crystal that really has none."], "caution": "Some of these results are doubtful; see the notes after them.", "values": {"static_permittivity": 21.7, "electronic_permittivity": 4.81, "ionic_permittivity": 16.9, "refractive_index": 2.19, "principal_refractive_indices": [2.187, 2.191, 2.204], "birefringence": 0.017, "reflectance_below_the_gap": 0.14, "electronic_polarisability_Å3_per_formula_unit": 18.0, "static_permittivity_tensor": [[20.8, 0, -0.1], [0, 22.4, 0], [-0.1, 0, 21.8]], "electronic_permittivity_tensor": [[4.79, 0, -0.02], [0, 4.8, 0], [-0.02, 0, 4.85]], "born_charges_e": [{"site": "Sr", "mean": 2.49, "tensor": [[2.52, -0.13, -0.1], [-0.16, 2.48, 0.06], [0.06, 0.12, 2.46]]}, {"site": "Er", "mean": 5.24, "tensor": [[5.24, -0.47, 0.71], [0.4, 5.25, 0.02], [-0.59, 0.13, 5.23]]}, {"site": "Ru", "mean": 6.06, "tensor": [[6.07, -0.17, -0.26], [0.06, 6.08, -0.05], [0.12, -0.03, 6.05]]}, {"site": "O1", "mean": -2.7, "tensor": [[-1.81, -0.01, -0.39], [-0.07, -1.63, 0.1], [-0.29, 0.07, -4.67]]}, {"site": "O2", "mean": -2.72, "tensor": [[-3.4, 1.51, 0.13], [1.44, -3.03, -0.1], [0.24, -0.11, -1.71]]}, {"site": "O3", "mean": -2.72, "tensor": [[-2.96, -1.41, 0.13], [-1.53, -3.48, 0.24], [0.22, 0.27, -1.72]]}], "infrared_active_frequencies_cm-1": [85, 90, 103, 118, 122, 123, 132, 141, 145, 188, 194, 198, 203, 204, 213, 267, 270, 278, 289, 309, 333, 349, 359, 366, 382, 395, 430, 527, 532, 541, 542, 546, 558], "permittivity_that_each_adds": [0.06, 0.2, 0.13, 0.28, 0.42, 0.06, 1.15, 0.65, 0.47, 1.78, 1.85, 2.53, 0.74, 0.7, 0.11, 0.02, 0.0, 0.05, 0.02, 0.12, 0.0, 0.82, 0.85, 1.03, 0.06, 0.02, 0.01, 0.07, 0.95, 0.02, 0.88, 0.81, 0.0], "other_optical_frequencies_cm-1": [93, 110, 113, 130, 133, 137, 145, 157, 167, 222, 240, 267, 327, 353, 386, 395, 402, 428, 574, 577, 582, 704, 743, 770], "highest_polar_longitudinal_frequency_cm-1": 737}, "structure": {"cell": {"a": 5.748, "b": 5.774, "c": 9.936, "beta": 125.05}, "sites": [["Sr", "4e", 0.2574, 0.0308, 0.7507], ["Er", "2a", 0, 0, 0], ["Ru", "2d", 0.5, 0, 0.5], ["O", "4e", 0.1966, 0.015, 0.2651], ["O", "4e", 0.268, 0.7031, 0.0357], ["O", "4e", 0.3362, 0.2306, 0.0369]], "relaxed_in": "r²SCAN", "starting_structure": "a measured one from the Crystallography Open Database"}, "ground_state": {"method": "r²SCAN", "program": "our DFT code", "energy_above_hull_meV_per_atom": 0, "magnetic_order_without_4f_moments": "antiferromagnetic"}, "notes_on_the_results": {"notes": ["Of the 16.9 that the ions add to the mean permittivity, 2.53 comes from the vibration at 198 cm⁻¹ (kinetic energy 46% Er, 36% O and 16% Ru), 1.85 from that at 194 cm⁻¹ (50% Er, 34% O and 12% Ru) and 1.78 from that at 188 cm⁻¹ (37% O, 36% Er and 26% Ru). The lowest vibration that adds 0.1 or more is at 90 cm⁻¹ (50% Er and 40% Sr), and adds 0.20. The polar vibrations' mean frequency, weighted by what each adds and taken over inverse squares, is 194 cm⁻¹.", "The lowest optical vibration's kinetic energy is 46% Sr, 35% Er and 11% O, and the highest one's 100% O.", "Where the gap without exact exchange is narrow or closed, as it is here, HSE06's electronic permittivity can be far off.", "The structure's symmetry forbids piezoelectricity.", "For comparison, the crystal was relaxed again and calculated wholly in PBEsol, with a U of 3.5 eV on Ru. Its volume there is 1.5% smaller. Its gap on the k-mesh is then 1.14 eV. That gives a mean electronic permittivity of 5.99 and a static one of 22.7, with the lowest vibration at 82 cm⁻¹. That relaxation, and any run in PBEsol with phonons or Berry phases, count in this record's times, but not in its values.", "The remaining notes are on the crystal's structure and ground state.", "Without a U, the gap in r²SCAN of a compound with moments on an open d shell can be several times too narrow.", "The ground state leaves out spin–orbit coupling, which is strong on Ru, and can change or remove the moments, and with them the order and any gap."]}, "run_times": {"this_property": ["Our DFT code, r²SCAN finite-difference Γ-point phonons with their ground state (20 atoms, 96 k-points, spin-polarised): 23 min on 16 vCPUs (AMD EPYC).", "Our DFT code, r²SCAN single point with Berry-phase polarisation, 31 runs (20 atoms, 245 k-points, spin-polarised): 31 s to 2.2 min each on 16 vCPUs, summing to 35 min.", "Our DFT code, HSE06 single point (20 atoms, 36 k-points, spin-polarised): 11 min on 16 vCPUs (Intel Xeon).", "Our DFT code, HSE06 DFPT permittivity and Born charges with their ground state (20 atoms, 36 k-points, spin-polarised): 34 min on 32 vCPUs (Intel Xeon).", "Our DFT code, PBEsol+U single point (20 atoms, 36 k-points, spin-polarised): 29 s on 4 vCPUs (AMD EPYC).", "Our DFT code, PBEsol+U single point (20 atoms, 150 k-points, spin-polarised): 26 s on 16 vCPUs (AMD EPYC).", "Our DFT code, PBEsol+U relaxation (20 atoms, 36 k-points, spin-polarised, 6 steps): 56 s on 16 vCPUs (AMD EPYC).", "Our DFT code, PBEsol+U single point with band energies, 2 runs (20 atoms, 150 k-points, spin-polarised): 33 s (bands at 29 k-points) and 49 s (bands at 147 k-points) on 16 vCPUs (AMD EPYC).", "Our DFT code, PBEsol+U DFPT Γ-point phonons, permittivity and Born charges with their ground state (20 atoms, 96 k-points, 384-point k-mesh for the field's response in a reduced basis, spin-polarised): 23 min on 32 vCPUs (Intel Xeon).", "Together these used 49 vCPU-hours."]}}